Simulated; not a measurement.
{"fragment": "NH2", "formula": "H2N", "face": "ZrSi₂(021)", "about": "Part of a network of reactions for the thermal atomic layer deposition of ZrSi2 on itself. The slab was cut from the crystal at rev-vdW-DF2's lattice (a = 3.698, b = 14.789, c = 3.674 Å), and is 8.9 Å thick, with its lowest 56% of atoms held and Si outermost. In rev-vdW-DF2 it had the lowest surface energy, by only 2.8%, of 36 endings of 9 low-index faces that aren't polar, each in its smallest cell, at chemical potentials midway between those of the film's equilibria with its two neighbouring solids. In rev-vdW-DF2's tests of this slab with Cl, CO and an adatom, a finer k-mesh than the energies' moved an energy of adsorption by up to 0.02 eV (1.3%), a wider cell (where the site was the same) by 0.03 eV (2.3%), and more held layers by 0.10 eV (7.1%), where the percentages are of those energies' mean size. By rev-vdW-DF2's static energies this ending would take up more Si even at the film's Si-poor limit, so a lone fragment here binds to a face that would probably be partly covered.", "method": "Plane-wave PAW DFT. rev-vdW-DF2 made the structures and vibrations, from starts that learned potentials proposed, and r²SCAN+rVV10, optB88-vdW and RPBE are single points on those structures. optB88-vdW is close kin to rev-vdW-DF2, so their agreement shows little, and RPBE has no dispersion, so it binds large fragments too weakly. A star marks what is adsorbed. Each fragment is alone in its cell on a clean face, where a film that grows is crowded and rough. Energies are electronic, with no zero-point energy unless they say so. The slab is Zr18Si36, with its lowest 30 atoms held, in a cell of 0.92 nm² by 22.5 Å, with a dipole correction. Its k-mesh is 2×2 shifted for structures and 3×3 for energies, which are extrapolated from a Gaussian smearing of 0.2 eV. Each energy had a search for lower electronic states. rev-vdW-DF2's also tested for a magnet, and the other methods have spin only where it found one. Free molecules and solids were relaxed in rev-vdW-DF2 too, in cells and meshes of their own, and each method has one cutoff for them and the slab. Atoms count as bonded within 1.22 times the sum of their covalent radii plus 0.1 Å, and hollows of different stacking aren't told apart. Wavenumbers are with the slab held still, so by the reduced mass the stretch of a bond to one of its atoms is too low, by up to about half where that atom is much the lighter.", "search": "The learned potential PET-MAD relaxed 32 starts, which were made by docking it at random sites. It then tried 16 changes to the lowest. Another learned potential relaxed 96 more starts. DFT relaxed 2 of the proposed structures.", "known_errors": ["Against 9 binding energies of H, O and small molecules on Ru, Rh and Ir, derived from measurements, the mean absolute error was 0.33 eV (29% of the mean size) in rev-vdW-DF2, 0.49 (43%) in r²SCAN+rVV10, 0.33 (29%) in optB88-vdW and 0.29 (25%) in RPBE. In rev-vdW-DF2, all of them were too strong. RPBE's error is mostly that of NH₃ and two alkanes, which it binds too weakly or not at all. In rev-vdW-DF2, 7 differences between them of over 0.2 eV (0.61 on average) were 25% off, and 100% had the right sign. So rev-vdW-DF2 missed our pass mark (0.2 eV and 25%, with differences under 50% off and 85% right in sign). Trends between faces are barely tested. No measured case had a halogen, a precursor or a large ligand, or was on Mo or a compound.", "A random 75 early fragments were searched again, about three times as hard and from another seed. In rev-vdW-DF2 that found a state over 0.1 eV lower (3% of a mean formation energy) in 6 of them, by at most 0.8 eV. The larger ones among them had had about 50 to 65 starts on PET-MAD, where later ones have 112."], "formation_energy_eV": {"reaction": "NH3(g) → NH2* + 0.5 H2(g)", "rev-vdW-DF2": -1.48, "r²SCAN+rVV10": -1.6, "optB88-vdW": -1.49, "RPBE": -0.99, "range": "0.61 eV, 44% of their mean size (0.12 eV without RPBE)", "signs": "agree"}, "in_rev-vdW-DF2": {"bonded": "N to 1 Si and 1 Zr", "bonds_to_the_slab_Å": {"N1–Si(s)": [1.83], "N1–Zr(s)": [2.36]}, "own_bonds_Å": {"N1–H2": 1.02, "N1–H3": 1.02}, "bader_charge_e": -0.72, "bader_charges_e": {"N1": -1.49, "H2": 0.39, "H3": 0.39}, "work_function_eV": {"clean": 4.95, "with_it": 4.41}, "d_band_centre_of_the_bonded_atoms_when_clean_eV": 1.31, "largest_move_of_a_slab_atom_Å": 0.23, "wavenumbers_cm-1": "154 301 526 534 736 807 1493 3343 3429", "poses_and_their_eV_above_it_on_the_structures_mesh": [["N to 1 Si and 1 Zr", 0.0], ["N to 1 Si and 1 Zr", 0.64]], "structure_Å": "N1 0.00 0.00 0.75; H2 0.46 0.70 1.34; H3 -0.48 -0.69 1.33; Zr(s) -1.27 0.86 -1.05; Si(s) 1.04 -0.69 -0.59"}, "run_times": ["a search for a fragment's poses with the learned potential PET-MAD (57 atoms): 59 s on 16 vCPUs (AMD EPYC).", "relaxations with a learned potential, and not DFT (57 atoms): 7 s on one shared H100.", "rev-vdW-DF2 relaxation of a slab, 3 runs (54 to 57 atoms): 18 to 54 s each on 16 vCPUs (AMD EPYC, Intel Xeon).", "rev-vdW-DF2 single point on a slab, with a search for lower electronic states, 3 runs (54 to 57 atoms): 11 to 236 s each on 16 vCPUs (AMD EPYC, Intel Xeon).", "r²SCAN+rVV10 single point on a slab, with a search for lower electronic states, 2 runs (54 to 57 atoms): 40 to 118 s each on 16 vCPUs (AMD EPYC, Intel Xeon).", "optB88-vdW single point on a slab, with a search for lower electronic states, 2 runs (54 to 57 atoms): 21 to 50 s each on 16 vCPUs (AMD EPYC, Intel Xeon).", "RPBE single point on a slab, with a search for lower electronic states, 2 runs (54 to 57 atoms): 12 to 40 s each on 16 vCPUs (AMD EPYC, Intel Xeon).", "rev-vdW-DF2 force constants of an adsorbate by finite differences in the DFT code (57 atoms): 132 s on 16 vCPUs (AMD EPYC)."]}